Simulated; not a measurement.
{"material": "amorphous SiO₂/largely crystalline HfO₂ with an oxide layer of 75% Nb and 25% Th", "family": "dipole layers between amorphous silica and largely crystalline hafnia", "design": {"dopant": "Nb", "codopant": "Th", "share": 25}, "added_cations_1e14_per_cm2": {"Nb": 5.44, "Th": 1.81}, "method": "Learned potentials made this structure. NEP89 quenched the two films, and PET-MAD relaxed them, and then, with every mass set to 25 u, melted the middle of the stack at 5000 K, held it at 3200 K for 4.5 ps, cooled it to 1400 K in 9 ps and then to 100 K, and relaxed it. r²SCAN at 500 eV (PAW, Γ point, dipole correction) then relaxed it for up to 12 steps, towards 0.12 eV/Å. Atoms tagged 0 stayed where the potentials put them, and those tagged 2 moved as one body. The undoped stacks' and crystalline oxides' values were calculated beforehand in the DFT code, with the same PAW files. A threshold shift is the vacuum step of a blank, which is the same stack with a layer of HfO₂, less this stack's.", "check_against_measurements": "This method missed its check: for six elements, differences between mean shifts were 0.32 V off, where 0.25 was allowed and predicting no change gives 0.44. That supports a large change's direction, and not its size. The other quantities are unchecked. No measured shift was compared for Nb. No measured shift was compared for Th.", "limits": "There is no silicon channel, gate metal or fixed charge, and the layer was put at the interface by hand. The potentials have no explicit long-range electrostatics. PET-MAD's energies favour large dipoles more than r²SCAN's do, so it probably exaggerates differences between layers. The slab's free faces can set its gap. The melt's height is fixed by an assumed volume for each oxide, which the added thickness mostly repeats.", "note": "This is one small glass. Its step scatters from glass to glass by 0.6 to 1.2 V, depending on the layer, so only the mean of many is a prediction. A state's shares are as the DFT code divides it among the atoms, and another division would give other shares.", "zero_of_the_shifts": "The blank only adds HfO₂ to HfO₂, which should shift nothing, yet its vacuum step lies 0.26 ± 0.05 V from that of the stack with no layer, for an unknown cause. So the zero of these shifts is unsure by about that much, and those from the blank were mostly more negative than the measured ones. This layer's mean shift is negative from the blank and positive from the stack with no layer, so the calculation doesn't show which way it moves a threshold.", "threshold_shift_of_all_cells_V": {"mean": -0.131, "standard_error": 0.058, "cells": 126, "mean_from_the_stack_with_no_layer": 0.15}, "r2SCAN": {"vacuum_step_hafnia_less_silica_eV": -1.197, "slab_gap_eV": 3.412, "highest_filled_state_shares": {"O": 0.95, "Si": 0.0, "Hf": 0.02, "Nb": 0.03, "Th": 0.0}, "lowest_empty_state_shares": {"O": 0.34, "Si": 0.02, "Hf": 0.04, "Nb": 0.59, "Th": 0.0}, "threshold_shift_V": 0.231, "largest_force_left_eV_per_angstrom": 0.068, "dopants": {"Nb": {"effective_coordination_number": 4.49, "oxygen_bond_angstrom": 1.904, "share_of_its_oxygens_on_Si": 0.35, "share_of_its_oxygens_on_Hf": 0.39}, "Th": {"effective_coordination_number": 5.15, "oxygen_bond_angstrom": 2.278, "share_of_its_oxygens_on_Si": 0.45, "share_of_its_oxygens_on_Hf": 0.55}}, "Si_O_Si_bridges": 40, "oxygens_on_one_Si": 16, "O_O_bonds": 0}, "HSE06_on_that_structure": {"vacuum_step_hafnia_less_silica_eV": -1.296, "slab_gap_eV": 4.467}, "structure_from_the_learned_potentials": {"cell_angstrom": [10.5, 10.5, 30.0], "elements": "O Si Si Si O O O Si O O O O O O O Si O O Si Si O O Si O O Si O O Si O Si O Si O Si O O O Si O O O O O Si Si O O O Si O O O O Si O O Si O O O O O Si O Si O Si Si Si O O O O Hf O O O Hf Hf O Hf O Hf Hf O O Hf O O O O Hf O O O O Hf Hf O O O Hf O O Hf O O O O Hf O Hf Hf O O Hf Hf Hf O O O O O O O O O Hf O O Hf Hf Hf Hf O O O O Hf O O O O O O Nb O O O O O Nb O Nb O O Th O Nb O O O Th O Nb O O Nb O O", "tags": "000101011001010100111011011100010111100000010000100101010111101011000101121212111112222212121112122222221121222112121211212212111121221211222111111111111111111111111111111", "positions_angstrom": [[7.743, 0.365, 5.68], [9.655, 6.299, 8.298], [7.18, 1.645, 6.555], [8.913, 6.396, 11.361], [1.966, 5.513, 5.882], [2.698, 4.092, 9.74], [10.245, 7.582, 7.513], [2.184, 9.064, 10.434], [1.78, 0.023, 10.999], [6.762, 8.245, 5.485], [7.498, 1.3, 8.133], [9.72, 0.789, 10.746], [8.402, 5.485, 7.648], [4.049, 6.401, 15.152], [0.429, 5.288, 8.22], [2.554, 3.419, 11.206], [3.124, 0.401, 6.906], [3.268, 7.054, 7.644], [9.583, 1.097, 16.101], [4.666, 7.252, 11.281], [3.238, 1.513, 15.531], [9.973, 4.476, 5.928], [7.22, 8.709, 12.591], [6.197, 0.497, 20.89], [5.882, 6.712, 7.473], [0.739, 7.505, 12.609], [7.406, 2.072, 11.232], [7.402, 10.124, 10.167], [1.796, 0.036, 7.776], [5.55, 1.588, 6.355], [4.544, 6.226, 8.231], [0.641, 1.471, 15.941], [3.195, 3.532, 8.322], [9.31, 6.662, 9.81], [6.224, 8.831, 15.554], [8.355, 7.791, 11.944], [9.55, 9.944, 16.259], [1.057, 1.199, 8.67], [6.973, 10.341, 8.682], [4.412, 6.795, 5.346], [4.245, 4.676, 7.848], [9.366, 8.758, 5.494], [4.045, 2.17, 8.431], [4.885, 6.438, 9.831], [7.913, 9.271, 6.074], [8.308, 4.665, 6.251], [7.144, 5.593, 5.447], [2.264, 9.379, 8.822], [4.413, 6.015, 12.329], [2.872, 6.86, 6.066], [5.365, 10.351, 8.324], [7.785, 10.254, 12.534], [7.734, 9.245, 7.723], [3.545, 8.377, 10.936], [6.051, 6.814, 5.861], [2.121, 4.514, 12.315], [7.751, 3.126, 6.225], [8.148, 0.646, 11.211], [0.676, 9.233, 18.976], [8.893, 1.768, 17.419], [9.438, 6.798, 15.648], [1.903, 3.441, 7.31], [10.282, 6.223, 12.286], [0.908, 4.65, 6.788], [1.064, 8.098, 11.136], [2.006, 0.575, 15.962], [0.64, 10.018, 6.805], [0.274, 8.526, 6.314], [4.538, 0.976, 7.473], [0.771, 1.121, 10.335], [1.712, 7.989, 5.676], [1.249, 2.464, 11.069], [4.638, 9.066, 15.285], [2.204, 5.726, 22.833], [10.255, 2.134, 20.566], [10.177, 2.231, 22.626], [1.732, 9.754, 15.028], [2.204, 9.227, 22.836], [5.216, 2.299, 20.273], [4.751, 5.53, 20.574], [5.25, 4.501, 16.696], [9.908, 5.75, 20.475], [5.643, 6.091, 18.817], [3.67, 9.226, 24.233], [6.334, 0.483, 23.131], [7.45, 2.234, 22.834], [4.922, 5.732, 22.649], [6.334, 7.48, 23.132], [0.88, 0.338, 21.035], [4.965, 0.48, 24.606], [1.268, 2.167, 19.202], [7.78, 3.983, 24.65], [9.848, 9.186, 20.467], [6.081, 4.047, 21.038], [0.918, 4.093, 21.003], [7.447, 9.232, 22.836], [1.182, 7.785, 16.624], [3.67, 2.225, 24.233], [8.927, 2.231, 24.214], [10.219, 7.481, 24.581], [7.779, 0.484, 24.649], [10.175, 5.73, 22.626], [3.669, 5.726, 24.231], [4.922, 9.231, 22.65], [0.744, 7.455, 20.869], [2.128, 0.247, 19.356], [2.522, 7.475, 24.65], [8.499, 8.913, 18.87], [2.522, 3.976, 24.649], [4.965, 7.477, 24.606], [1.09, 0.476, 23.114], [1.418, 5.116, 15.029], [1.837, 7.514, 18.855], [1.09, 3.976, 23.111], [3.077, 8.851, 19.805], [2.522, 0.475, 24.654], [8.301, 3.825, 18.226], [8.927, 5.73, 24.214], [2.016, 4.169, 19.169], [3.728, 3.707, 20.187], [10.22, 3.978, 24.582], [8.67, 7.417, 20.87], [10.217, 0.48, 24.582], [4.965, 3.979, 24.608], [10.201, 4.061, 17.265], [4.923, 2.233, 22.65], [3.756, 0.724, 20.431], [2.876, 3.807, 17.402], [4.816, 9.422, 20.576], [3.008, 6.03, 19.732], [2.205, 2.224, 22.836], [7.25, 7.427, 19.396], [1.089, 7.477, 23.112], [8.926, 9.23, 24.214], [2.946, 8.102, 15.443], [7.449, 5.731, 22.834], [8.35, 5.775, 18.907], [6.876, 2.598, 18.989], [7.78, 7.48, 24.648], [6.334, 3.982, 23.132], [10.175, 9.23, 22.626], [4.611, 1.865, 18.206], [5.895, 9.025, 18.972], [3.86, 3.833, 14.538], [6.1, 2.238, 15.924], [5.85, 7.437, 21.004], [3.032, 5.201, 13.825], [6.392, 7.407, 16.462], [9.38, 3.938, 14.352], [7.842, 4.375, 16.309], [8.646, 1.492, 14.852], [3.459, 7.374, 17.411], [10.318, 8.43, 15.483], [5.866, 8.216, 11.817], [4.99, 6.265, 16.953], [2.06, 7.267, 13.598], [2.396, 0.002, 17.413], [7.281, 0.328, 18.417], [6.841, 10.005, 16.421], [4.25, 2.734, 16.6], [10.368, 8.508, 13.611], [7.016, 8.483, 14.188], [9.003, 0.62, 20.166], [6.093, 3.832, 11.455], [9.164, 3.734, 20.074], [7.507, 3.048, 14.994], [4.059, 2.911, 11.548], [0.679, 5.799, 18.88], [10.153, 4.931, 15.627], [6.572, 3.68, 13.571], [7.81, 5.23, 11.42]]}, "structure_after_r2SCAN": {"cell_angstrom": [10.5, 10.5, 30.0], "elements": "O Si Si Si O O O Si O O O O O O O Si O O Si Si O O Si O O Si O O Si O Si O Si O Si O O O Si O O O O O Si Si O O O Si O O O O Si O O Si O O O O O Si O Si O Si Si Si O O O O Hf O O O Hf Hf O Hf O Hf Hf O O Hf O O O O Hf O O O O Hf Hf O O O Hf O O Hf O O O O Hf O Hf Hf O O Hf Hf Hf O O O O O O O O O Hf O O Hf Hf Hf Hf O O O O Hf O O O O O O Nb O O O O O Nb O Nb O O Th O Nb O O O Th O Nb O O Nb O O", "tags": "000101011001010100111011011100010111100000010000100101010111101011000101121212111112222212121112122222221121222112121211212212111121221211222111111111111111111111111111111", "positions_angstrom": [[7.743, 0.365, 5.68], [9.655, 6.299, 8.298], [7.18, 1.645, 6.555], [8.902, 6.434, 11.336], [1.966, 5.513, 5.882], [2.696, 4.109, 9.724], [10.245, 7.582, 7.513], [2.164, 9.081, 10.421], [1.753, 0.032, 10.999], [6.762, 8.245, 5.485], [7.498, 1.3, 8.133], [9.704, 0.85, 10.738], [8.402, 5.485, 7.648], [4.057, 6.505, 15.051], [0.429, 5.288, 8.22], [2.541, 3.454, 11.199], [3.124, 0.401, 6.906], [3.268, 7.054, 7.644], [9.584, 1.251, 15.908], [4.659, 7.296, 11.249], [3.258, 1.576, 15.364], [9.973, 4.476, 5.928], [7.208, 8.753, 12.53], [6.199, 0.588, 20.742], [5.882, 6.712, 7.473], [0.712, 7.56, 12.551], [7.366, 2.112, 11.218], [7.41, 10.157, 10.165], [1.796, 0.036, 7.776], [5.55, 1.588, 6.355], [4.544, 6.226, 8.231], [0.647, 1.612, 15.734], [3.195, 3.532, 8.322], [9.323, 6.693, 9.794], [6.211, 8.92, 15.462], [8.34, 7.836, 11.884], [9.543, 10.108, 16.118], [1.057, 1.199, 8.67], [6.973, 10.341, 8.682], [4.412, 6.795, 5.346], [4.245, 4.676, 7.848], [9.366, 8.758, 5.494], [4.045, 2.17, 8.431], [4.886, 6.442, 9.822], [7.913, 9.271, 6.074], [8.308, 4.665, 6.251], [7.144, 5.593, 5.447], [2.264, 9.379, 8.822], [4.4, 6.07, 12.292], [2.872, 6.86, 6.066], [5.365, 10.351, 8.324], [7.777, 10.294, 12.518], [7.734, 9.245, 7.723], [3.527, 8.402, 10.918], [6.051, 6.814, 5.861], [2.094, 4.587, 12.259], [7.751, 3.126, 6.225], [8.134, 0.701, 11.208], [0.683, 9.318, 18.842], [8.889, 1.909, 17.234], [9.433, 6.961, 15.557], [1.903, 3.441, 7.31], [10.256, 6.265, 12.276], [0.908, 4.65, 6.788], [1.035, 8.101, 11.059], [1.992, 0.685, 15.794], [0.64, 10.018, 6.805], [0.274, 8.526, 6.314], [4.538, 0.976, 7.473], [0.761, 1.143, 10.333], [1.712, 7.989, 5.676], [1.252, 2.484, 11.06], [4.626, 9.161, 15.202], [2.187, 5.806, 22.681], [10.263, 2.219, 20.412], [10.16, 2.31, 22.474], [1.704, 9.838, 14.894], [2.188, 9.306, 22.684], [5.216, 2.381, 20.105], [4.746, 5.607, 20.426], [5.255, 4.588, 16.607], [9.904, 5.829, 20.32], [5.646, 6.178, 18.692], [3.654, 9.305, 24.081], [6.318, 0.562, 22.979], [7.433, 2.313, 22.682], [4.905, 5.811, 22.497], [6.318, 7.56, 22.98], [0.883, 0.427, 20.888], [4.948, 0.559, 24.454], [1.265, 2.249, 19.05], [7.764, 4.062, 24.498], [9.851, 9.266, 20.319], [6.071, 4.124, 20.891], [0.912, 4.167, 20.852], [7.43, 9.311, 22.684], [1.173, 7.908, 16.522], [3.653, 2.304, 24.081], [8.91, 2.31, 24.062], [10.202, 7.56, 24.429], [7.762, 0.563, 24.497], [10.159, 5.809, 22.474], [3.652, 5.805, 24.079], [4.905, 9.31, 22.498], [0.743, 7.538, 20.726], [2.13, 0.332, 19.205], [2.505, 7.554, 24.498], [8.518, 8.986, 18.716], [2.506, 4.055, 24.497], [4.949, 7.556, 24.455], [1.074, 0.555, 22.962], [1.414, 5.269, 14.956], [1.841, 7.596, 18.728], [1.073, 4.055, 22.96], [3.087, 8.944, 19.655], [2.505, 0.555, 24.502], [8.284, 3.922, 18.072], [8.91, 5.809, 24.062], [2.016, 4.249, 19.008], [3.735, 3.787, 20.004], [10.204, 4.057, 24.43], [8.669, 7.505, 20.733], [10.201, 0.56, 24.43], [4.949, 4.059, 24.456], [10.189, 4.178, 17.12], [4.906, 2.312, 22.498], [3.761, 0.809, 20.267], [2.874, 3.879, 17.25], [4.824, 9.511, 20.422], [3.001, 6.102, 19.601], [2.188, 2.304, 22.684], [7.259, 7.515, 19.253], [1.073, 7.556, 22.96], [8.909, 9.309, 24.062], [2.943, 8.198, 15.356], [7.432, 5.81, 22.683], [8.355, 5.864, 18.776], [6.881, 2.669, 18.835], [7.763, 7.56, 24.496], [6.318, 4.061, 22.98], [10.158, 9.31, 22.474], [4.616, 1.932, 18.04], [5.919, 9.133, 18.83], [3.843, 3.921, 14.472], [6.108, 2.375, 15.762], [5.85, 7.523, 20.86], [3.016, 5.29, 13.756], [6.393, 7.528, 16.401], [9.366, 4.116, 14.222], [7.822, 4.548, 16.177], [8.652, 1.663, 14.661], [3.454, 7.459, 17.297], [10.328, 8.583, 15.37], [5.86, 8.266, 11.744], [4.989, 6.353, 16.833], [2.045, 7.355, 13.513], [2.357, 0.117, 17.254], [7.324, 0.411, 18.255], [6.845, 10.137, 16.249], [4.26, 2.814, 16.441], [10.35, 8.608, 13.496], [6.982, 8.49, 14.109], [9.017, 0.705, 19.995], [6.062, 3.904, 11.371], [9.168, 3.81, 19.903], [7.512, 3.22, 14.856], [4.036, 2.944, 11.549], [0.674, 5.886, 18.733], [10.132, 5.091, 15.517], [6.538, 3.878, 13.472], [7.796, 5.275, 11.354]]}, "run_times": ["melt and quench of 2 cells with the learned potential PET-MAD, 64 runs (171 atoms): 2,318 to 5,538 s each on 4 vCPUs (AMD EPYC, Intel Xeon).", "r²SCAN relaxation, 128 runs (171 atoms): 137 to 704 s each on 16 vCPUs (AMD EPYC, Intel Xeon).", "HSE06 single point, 4 runs (171 atoms): 494 to 1,164 s each on 16 vCPUs (AMD EPYC, Intel Xeon)."]}